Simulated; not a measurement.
{"formula": "Pb3AlF9·H2O", "space_group": "P-1", "property": "effective masses", "method": {"name": "r²SCAN without spin–orbit coupling or phonons, as the bare bands' conductivity masses, averaged over each edge's carriers at 300 K", "program": "The DFT code and BoltzTraP2 26.3.1"}, "notes": ["A carrier's mass is the harmonic mean over directions.", "The distance to the next band is the least at one k-point, among the states within 0.1 eV of the edge.", "A density-of-states mass gives the effective density of states at 300 K, and can lie under the conductivity mass where a band isn't parabolic.", "Spin–orbit coupling on its heavy atoms can change the masses markedly.", "Values are capped at 50 mₑ. A heavier mass is only rough, and the interpolation's noise can make it far too light.", "Coordinates of k are in the reciprocal axes of the conventional cell.", "The remaining notes are on the crystal's structure and ground state.", "The gap of a halide in r²SCAN is typically 25 to 35% too narrow, by our tests.", "With spin–orbit coupling a gap in r²SCAN is usually too narrow, so it needn't be nearer the real one than the gap without."], "caution": "Some of these results are doubtful; see the notes after them.", "values": {"electron_mass_mₑ": 1.5, "electron_masses_by_direction_mₑ": {"at 2° from [110]": 0.91, "along [1−10]": 1.2, "at 2° from the normal to the ab plane": 9.2}, "electron_density_of_states_mass_mₑ": 1.7, "effective_density_of_conduction_states_at_300_K_per_cm3": 5.4e+19, "conduction_bottom_at": "zone-boundary point k = (0, 0, 0.5)", "distance_to_the_next_conduction_band_eV": 0.05, "hole_mass_mₑ": 24, "hole_masses_by_direction_mₑ": {"at 23° from a": 13, "at 11° from [01−1]": 33, "at 31° from [111]": "over 50"}, "hole_density_of_states_mass_mₑ": 13, "effective_density_of_valence_states_at_300_K_per_cm3": 1.1e+21, "valence_top_at": "zone-boundary point k = (0.5, 0.5, −0.5)", "distance_to_the_next_valence_band_eV": 0.24}, "structure": {"cell": {"a": 5.645, "b": 5.87, "c": 12.663, "alpha": 99.12, "beta": 93.82, "gamma": 90.72}, "sites": [["Pb", "2i", 0.1884, 0.3775, 0.1343], ["Pb", "2i", 0.2301, 0.989, 0.3834], ["Pb", "2i", 0.2533, 0.5557, 0.6192], ["Al", "2i", 0.3011, 0.1218, 0.8074], ["O", "2i", 0.1605, 0.7207, 0.0174], ["H", "2i", 0.1, 0.8395, 0.0717], ["H", "2i", 0.3287, 0.7603, 0.0144], ["F", "2i", -0.0036, 0.2595, 0.51], ["F", "2i", 0.0256, 0.9842, 0.8336], ["F", "2i", 0.1292, 0.3775, 0.7919], ["F", "2i", 0.1617, 0.369, 0.3278], ["F", "2i", 0.231, 0.0185, 0.664], ["F", "2i", 0.3687, 0.2184, 0.9474], ["F", "2i", 0.4422, 0.7234, 0.2283], ["F", "2i", 0.4654, 0.8616, 0.8076], ["F", "2i", 0.4956, 0.2506, 0.5033]], "relaxed_in": "r²SCAN", "starting_structure": "a measured one from the Crystallography Open Database"}, "ground_state": {"method": "r²SCAN", "program": "dft", "energy_above_hull_meV_per_atom": 0, "magnetic_order": "none"}, "notes_on_the_results": {"notes": ["Holes, whose edge lies at the zone-boundary point k = (0.5, 0.5, −0.5): 12.7 mₑ at 23° from a, 33.2 at 11° from [01−1] and 71 at 31° from [111], with a harmonic mean of 24.4. Their density-of-states mass, with all bands and valleys, is 12.7 mₑ. At the edge's own wavevector, the next band lies 0.30 eV lower. Among the states within 0.1 eV of the edge, that vertical distance falls to about 0.24 eV."], "on_the_method": {"known_error": "We have no test on bands as narrow as its holes', whose masses depend strongly on the functional, and whose real carriers often hop as small polarons."}}, "run_times": {"this_property": ["r²SCAN single point with band energies, 5 runs (32 atoms, 24 k-points): from 21 s (bands at 74 k-points) to 72 s (bands at 320 k-points) on 16 vCPUs (AMD EPYC), summing to 3.9 min.", "BoltzTraP2, band interpolation and Boltzmann transport (32 atoms, 8 bands, 597 irreducible k-points): 8 s on 4 vCPUs (AMD EPYC).", "Together these used 63 vCPU-minutes."]}}